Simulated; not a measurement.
{"formula": "Ca2IrZnN", "space_group": "P4/mmm", "property": "Bader charges", "method": {"name": "r²SCAN, with Bader's analysis of the density", "program": "our DFT code", "known_error": "In our tests on over 100 crystals, our DFT code's and VASP's mean charges of an element differed by 0.01 e in the median, and by about 0.3 e at most, in perchlorates, where our DFT code's match a calculation with all the electrons."}, "notes": ["A Bader charge is not an oxidation state: in a salt it's usually smaller, and in an alloy it also counts how the atoms share the space.", "Our own script averages the atoms' charges, and gives any maximum of the density on a bond between two like atoms of a non-metal or metalloid to those atoms.", "Electrons between the atoms, as in an electride, count as an atom's unless the density has a maximum there.", "The values leave out spin–orbit coupling."], "values": {"mean_charges_e": {"Ca": 1.37, "Ir": -0.53, "Zn": -0.84, "N": -1.38}, "mean_basin_volumes_Å3": {"Ca": 13.4, "Ir": 27.5, "Zn": 28.3, "N": 11.8}}, "structure": {"cell": {"a": 4.998, "c": 3.776}, "sites": [["Ca", "2e", 0, 0.5, 0.5], ["Ir", "1a", 0, 0, 0], ["Zn", "1c", 0.5, 0.5, 0], ["N", "1b", 0, 0, 0.5]], "relaxed_in": "r²SCAN", "starting_structure": "a calculated one from the Alexandria database"}, "ground_state": {"method": "r²SCAN", "program": "our DFT code", "energy_above_hull_meV_per_atom": 100, "magnetic_order": "none"}, "run_times": {"this_property": ["Our DFT code, r²SCAN single point with Bader charges (5 atoms, 882 k-points): 11 s on 4 vCPUs (AMD EPYC)."]}}